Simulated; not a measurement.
{"formula": "Tl2Zn3RhF12", "space_group": "C2/m", "property": "orbital make-up of the electronic states", "method": {"name": "r²SCAN, with Löwdin's projections of the states", "program": "our DFT code", "known_error": "In our tests on 61 crystals, our DFT code and VASP agreed within 0.05 eV on a centre and 1 point on a share nine times in ten, but another choice of orbitals often changes a share by 10 to 60% of itself, and typically moves a centre by 0.1 eV, or by 0.3 for an early metal's d and 0.7 for a metal's p."}, "notes": ["Our DFT code projects the states on free atoms' orbitals, made orthogonal by Löwdin's method, and our own script averages over energy, so counts and shares are approximate.", "A shell's centre is the mean energy of the middle 80% of its filled states, over all its element's atoms, and its marks are the means around their 10% and 90% points. Its count includes its share of the bonds, so a formally empty shell has one too.", "What a shell has below the lowest energy that is counted, as in the 2s bands of N, O and F, is left out, so its count can be short.", "In our tests against measurement (in arXiv:1505.05245 and arXiv:2007.11150), r²SCAN put the d states of Zn and Cd 1.6 to 3.2 eV too high.", "Energies are from the valence-band top, and states are counted down to −12 eV, or −17 for Tl 6s and Zn 3d. A shell may have gaps between its marks, so its centre is a mean and needn't be a level. Weight in a distant band can pull a mark far out, and the centre too.", "The shares of the highest filled and the lowest empty state are means over any states that are degenerate with them. Those within 0.3 eV can differ, since a flatter band nearby can outweigh that state.", "The rest of the states lies in shells that aren't named, such as most elements' outer s, or in no orbital, as between the atoms. Most metals' empty p shells aren't projected on, so their neighbours' counts and shares take in part of that weight.", "These states are calculated without spin–orbit coupling, which would split Tl 6p.", "The remaining notes are on the crystal's structure and ground state.", "The magnetic orders were compared without spin–orbit coupling, which is strong on Rh, and can change which is lowest.", "r²SCAN can choose the wrong magnetic order, or give one to a crystal that really has none."], "caution": "The crystal's structure or ground state is in some doubt; see the notes after the results.", "values": {"filled_shells": {"Tl 6s": {"electrons_per_atom": 1.9, "centre_eV": -2.64, "lower_mark_eV": -5.0, "upper_mark_eV": -1.2}, "Tl 6p": {"electrons_per_atom": 0.4, "centre_eV": -3.05, "lower_mark_eV": -5.3, "upper_mark_eV": -1.1}, "Zn 3d": {"electrons_per_atom": 9.9, "centre_eV": -3.55, "lower_mark_eV": -5.3, "upper_mark_eV": -1.5}, "Rh 4d": {"electrons_per_atom": 6.6, "centre_eV": -3.52, "lower_mark_eV": -6.9, "upper_mark_eV": -0.4}, "F 2p": {"electrons_per_atom": 5.7, "centre_eV": -3.59, "lower_mark_eV": -5.9, "upper_mark_eV": -1.5}}, "shares_within_0.3_eV_of_the_valence_band_top_percent": {"F 2p": 57, "Zn 3d": 37, "Rh 4d": 5, "the rest": 1}, "shares_within_0.3_eV_of_the_conduction_band_bottom_percent": {"Rh 4d": 66, "F 2p": 31, "Zn 3d": 1, "Tl 6p": 1, "the rest": 1}, "shares_of_the_highest_filled_state_percent": {"F 2p": 60, "Zn 3d": 40}, "shares_of_the_lowest_empty_state_percent": {"Rh 4d": 69, "F 2p": 28, "Tl 6p": 2, "the rest": 1}, "other_spins_edge_below_the_valence_band_top_eV": 0.01, "other_spins_edge_above_the_conduction_band_bottom_eV": 2.28, "top_and_bottom_have_opposite_spins": false}, "structure": {"cell": {"a": 12.601, "b": 7.316, "c": 7.549, "beta": 124.15}, "sites": [["Tl", "4i", 0.3636, 0, 0.7158], ["Zn", "2a", 0, 0, 0], ["Zn", "4e", 0.25, 0.25, 0], ["Rh", "2c", 0, 0, 0.5], ["F", "4i", 0.07, 0, 0.3262], ["F", "4i", 0.3194, 0, 0.0459], ["F", "8j", 0.1228, 0.1849, 0.6673], ["F", "8j", 0.1262, 0.196, 0.0727]], "relaxed_in": "r²SCAN", "starting_structure": "a calculated one from the Alexandria database"}, "ground_state": {"method": "r²SCAN", "program": "our DFT code", "energy_above_hull_meV_per_atom": 51, "magnetic_order": "ferromagnetic", "kind_of_order_is_decided_in_this_method": false}, "notes_on_the_results": {"notes": ["The remaining notes are on the crystal's structure and ground state.", "The crystal's relaxation moved far from the starting structure.", "The crystal's relaxation began in space group R-3m with 18 atoms in the primitive cell, and didn't keep that symmetry.", "The magnetic order is undecided, since the lowest states are too close to rank with confidence.", "Without a U, the gap in r²SCAN of a compound with moments on an open d shell can be several times too narrow."]}, "run_times": {"this_property": ["Our DFT code, r²SCAN single point with density of states (18 atoms, 6×6×6 k-mesh, 11×11×11 k-mesh for the density of states, spin-polarised): 4.2 min on 16 vCPUs (Intel Xeon)."]}}